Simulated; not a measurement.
{"formula": "KCuF3", "space_group": "I4/mcm", "property": "the optical frequencies, with the atoms that move in each", "method": {"name": "lattice dynamics at Γ, starting from the crystal as relaxed in MS2", "program": "VASP 6.6.1", "run_in": "MS2", "as_run": ["VASP calculated the vibrations at Γ from displacements in MS2, for the relaxed crystal, in its magnetic order."], "in_general": "The harmonic frequencies at the zone centre of the primitive cell are calculated in the ground state's own method and magnetic order, for a metal or an insulator. They leave out the longitudinal shift, anharmonicity and the rest of the zone, so they can't show that a crystal is stable. Against 15 or more crystals' measurements, r²SCAN's and HSE06's highest frequency was typically 2 or 3% off, more if soft. Our DFT code gives the force constants, or VASP the forces on displaced atoms, from which our own scripts take them. The scripts impose the crystal's symmetry and the acoustic sum rule, and find the modes."}, "notes": ["VASP calculated the vibrations at Γ from displacements in MS2, for the relaxed crystal, in its magnetic order."], "structure": {"cell": {"a": 5.885, "c": 7.82}, "sites": [["K", "4a", 0, 0, 0.25], ["Cu", "4d", 0, 0.5, 0], ["F", "4b", 0, 0.5, 0.25], ["F", "8h", 0.2267, 0.7267, 0]], "relaxed_in": "MS2", "starting_structure": "a measured one from the Crystallography Open Database"}, "values": {"lowest_optical_vibration_at_Γ_in_cm⁻¹": 27, "highest_vibration_at_Γ_without_the_longitudinal_shift_in_cm⁻¹": 502}, "notes_on_the_results": {"notes": ["Optical vibrations at Γ in cm⁻¹, each with the element that has the largest share of its kinetic energy: 27 (×2, 98% F), 64 (100% F), 113 (×2, 72% K), 117 (×2, 98% K), 118 (75% K), 130 (100% K), 150 (×2, 68% F), 175 (92% F), 188 (×2, 57% Cu), 203 (100% F), 228 (×2, 67% F), 228 (70% F), 239 (×2, 100% F), 289 (92% Cu), 299 (100% F), 361 (100% F), 478 (84% F), 491 (×2, 68% F), 502 (100% F). In a polar crystal these are the transverse frequencies.", "Each element's frequency in cm⁻¹, if one of its atoms moved in every primitive cell, all in step, with the other atoms held, as a root mean square over sites and directions: K 112, Cu 250 and F 275. The root mean square of all the frequencies at Γ, with the three acoustic ones as zero, is 246 cm⁻¹."]}, "run_times": {"this_calculation": ["VASP, MS2 forces in one displaced cell for Γ phonons, 16 runs (20 atoms, 64 k-points, spin-polarised): 7.8 to 19 min each on 16 vCPUs (AMD EPYC), summing to 2.9 h."]}}